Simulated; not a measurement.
{"formula": "Sc4Pt2AgZn", "space_group": "R-3m", "property": "relaxed structure and formation energy", "method": {"name": "r²SCAN", "program": "dft", "known_error": "On alloys and other crystals with few anions or none in our tests, it missed measured formation enthalpies by 0.05 eV per atom and volumes by 1.5% on average. Its competing phases and elements may have used any of our builds. Put on one zero, their energies agreed within 0.13 meV per atom in nine of ten, but about one magnetic run in fifty ended in another state."}, "notes": ["A learned potential took the relaxation's first steps, and DFT finished it. No distortion of lower symmetry was looked for, except any that an order of spins or orbitals brings, so the crystal may be unstable against one.", "The values with spin–orbit coupling rest on a further run, with no atom moved. All the others leave it out.", "The hull is built from a list of measured and predicted phases of these elements, in the same method. Most of those were relaxed by a learned potential and then loosely by DFT, which in a few left the potential's cell as it was.", "In our tests the cohesive energies of 22 transition metals missed by 0.4 eV per atom on average, and a compound carries its elements' errors in proportion.", "The states at the Fermi level are averaged over about 0.1 eV.", "A label such as Sc1 counts that element's sites, in the structure's order.", "The formation energy is relative to hcp Sc (ferromagnetic in r²SCAN, unlike the real metal; the moments lower that metal by about 40 meV per Sc atom), fcc Pt, fcc Ag and hcp Zn.", "Our list of phases has no other structure of this formula, so none was compared."], "values": {"formation_energy_eV_per_atom": -0.853, "energy_above_hull_meV_per_atom": 12, "cohesive_energy_eV_per_atom": 4.83, "band_gap_eV": 0.0, "states_at_fermi_level_per_eV_per_atom": 0.56, "unenhanced_sommerfeld_coefficient_mJ_per_K2_per_mol_of_atoms": 1.33, "density_g_per_cm3": 8.44, "volume_Å3_per_atom": 18.27, "magnetic_order": "none", "formation_energy_with_spin_orbit_eV_per_atom": -0.849, "band_gap_with_spin_orbit_eV": 0.0, "states_at_fermi_level_with_spin_orbit_per_eV_per_atom": 0.59, "dimensions_of_bonding": 3, "is_polar": false, "nearest_neighbours_Å": {"Sc–Pt": 2.83, "Sc–Zn": 2.85, "Sc–Ag": 2.88}, "neighbours": {"Sc1": "4 Pt (1 at 2.83 and 3 at 2.87 Å), 3 Zn at 2.87 Å, 1 Ag at 2.90 Å and 6 Sc (3 at 3.29 and 3 at 3.32 Å)", "Sc2": "1 Zn at 2.85 Å, 4 Pt (3 at 2.87 and 1 at 2.93 Å), 3 Ag at 2.88 Å and 6 Sc (3 at 3.32 and 3 at 3.35 Å)", "Pt": "8 Sc (1 at 2.83, 6 at 2.87 and 1 at 2.93 Å), 3 Zn at 3.30 Å and 3 Ag at 3.33 Å", "Ag": "8 Sc (6 at 2.88 and 2 at 2.90 Å) and 6 Pt at 3.33 Å", "Zn": "8 Sc (2 at 2.85 and 6 at 2.87 Å) and 6 Pt at 3.30 Å"}, "lowest_mixture_of_other_formulas": [{"formula": "Sc3Pt2Zn", "space_group": "P-3m1", "share_of_atoms": 0.5, "formation_energy_eV_per_atom": -1.042, "structure_is_by_analogy": true}, {"formula": "ScAg2", "space_group": "I4/mmm", "share_of_atoms": 0.188, "formation_energy_eV_per_atom": -0.292, "structure_is_from": "the Materials Project"}, {"formula": "Sc2Pt", "space_group": "Pnma", "share_of_atoms": 0.188, "formation_energy_eV_per_atom": -1.047, "structure_is_from": "the Materials Project"}, {"formula": "Sc3PtZn2", "space_group": "P-3m1", "share_of_atoms": 0.125, "formation_energy_eV_per_atom": -0.74, "structure_is_from": "Alexandria"}], "energy_above_that_mixture_meV_per_atom": 12}, "structure": {"cell": {"a": 4.691, "c": 23.008}, "sites": [["Sc", "6c", 0, 0, 0.126], ["Sc", "6c", 0, 0, 0.3762], ["Pt", "6c", 0, 0, 0.2488], ["Ag", "3a", 0, 0, 0], ["Zn", "3b", 0, 0, 0.5]], "relaxed_in": "r²SCAN", "before_relaxation": {"source": "a calculated one from the Alexandria database", "space_group": "R-3m", "cell": {"a": 4.716, "c": 23.144}, "sites": [["Sc", "6c", 0, 0, 0.1259], ["Sc", "6c", 0, 0, 0.3761], ["Pt", "6c", 0, 0, 0.2485], ["Ag", "3a", 0, 0, 0], ["Zn", "3b", 0, 0, 0.5]]}}, "notes_on_the_results": {"notes": ["No lower state came from starting with parallel or opposed spins."]}, "run_times": {"relaxation_and_ground_state": ["The learned potential PET-MAD, first guess at the structure, which DFT may not use (8 atoms): 9 s on 4 vCPUs (AMD EPYC).", "r²SCAN single point, 11 runs: from 7 s (8 atoms, 64 k-points, spin-polarised) to 33 s (16 atoms, 128 k-points, spin-polarised, light settings) on 4 vCPUs (AMD EPYC), summing to 3.4 min.", "r²SCAN relaxation (8 atoms, 256 k-points, 5 steps): 28 s on 4 vCPUs (AMD EPYC).", "r²SCAN single point with band energies (8 atoms, 338 k-points, bands at 154 k-points): 27 s on 4 vCPUs (AMD EPYC).", "r²SCAN single point with density of states (8 atoms, 108 k-points, 864-point k-mesh for the density of states): 18 s on 4 vCPUs (AMD EPYC).", "r²SCAN+SOC single point with density of states (8 atoms, 108 k-points, 864-point k-mesh for the density of states): 15 s on 16 vCPUs (AMD EPYC).", "Together these used 23 vCPU-minutes."]}}